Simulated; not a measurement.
{"formula": "SrCa3Ru2O8", "space_group": "Iba2", "property": "Mössbauer parameters", "of": {"nucleus": "99Ru"}, "method": {"name": "r²SCAN", "program": "dft", "known_error": "In our tests its isomer shifts missed 11 measured ones by 0.06 mm/s on average, of a range of 1.9."}, "notes": ["The parameters are for atoms at rest. Velocities are for the γ ray of 89.4 keV. A site's number counts its element's sites in the structure's order.", "The hyperfine field rests on the calculated magnetic order, leaves out its orbital and dipolar parts, which can be as large, and isn't given as a value. In our tests on two oxides, with parallel spins, it was 0.9 and 2.9 times the measured one.", "The isomer shift is against Ru metal, from the density at the nucleus by a straight line that is fitted to the measured shifts of 11 sites. Four of those are complex ions, which we calculated in salts of our own choice. We haven't compared this nucleus's calculated couplings with measured ones.", "The remaining notes are on the crystal's structure and ground state.", "Without a U, r²SCAN can turn an insulating oxide or halide with moments into a metal.", "r²SCAN can give a metal moments that are too large, or that the real one lacks, and can choose the wrong order."], "caution": "Some of these results are doubtful; see the notes after them.", "values": {"sites": {"Ru1": {"isomer_shift_mm_per_s": -0.24, "quadrupole_coupling_mm_per_s": null, "contact_hyperfine_field_T": null}, "Ru2": {"isomer_shift_mm_per_s": -0.26, "quadrupole_coupling_mm_per_s": null, "contact_hyperfine_field_T": null}}, "mean_isomer_shift_mm_per_s": -0.25}, "structure": {"cell": {"a": 5.328, "b": 5.328, "c": 25.18}, "sites": [["Sr", "4a", 0, 0, 0], ["Ca", "4a", 0, 0, 0.1526], ["Ca", "4b", 0, 0.5, 0.2487], ["Ca", "4b", 0, 0.5, 0.3999], ["Ru", "4a", 0, 0, 0.3238], ["Ru", "4b", 0, 0.5, 0.0781], ["O", "4a", 0, 0, 0.2423], ["O", "4a", 0, 0, 0.4047], ["O", "4b", 0, 0.5, 0.1594], ["O", "4b", 0, 0.5, 0.4936], ["O", "8c", 0.1852, 0.3148, 0.3242], ["O", "8c", 0.1937, 0.1937, 0.5795]], "relaxed_in": "r²SCAN", "starting_structure": "a calculated one from the Materials Project"}, "ground_state": {"method": "r²SCAN", "program": "dft", "energy_above_hull_meV_per_atom": 37, "magnetic_order": "ferromagnetic", "kind_of_order_is_decided_in_this_method": false}, "notes_on_the_results": {"notes": ["At Ru1 the quadrupole coupling comes out as 0.18 mm/s in size. That isn't given as a value, since a coarser mesh of k-points changes it by 0.09 mm/s.", "At Ru1 the calculation gives a contact hyperfine field of −29.0 T, counted as positive along the crystal's net spin moment.", "At Ru2 the quadrupole coupling comes out as 0.15 mm/s in size. That isn't given as a value, since a coarser mesh of k-points changes it by 0.07 mm/s.", "At Ru2 the calculation gives a contact hyperfine field of −29.4 T, counted as positive along the crystal's net spin moment.", "The remaining notes are on the crystal's structure and ground state.", "The magnetic order is undecided, since the lowest states are too close to rank with confidence.", "The ground state leaves out spin–orbit coupling, which is strong on Ru, and can change or remove the moments, and with them the order and any gap."]}, "run_times": {"this_property": ["r²SCAN single point with electric field gradients, 2 runs (28 atoms, spin-polarised): 1.7 min (144 k-points) and 3.0 min (320 k-points) on 16 vCPUs (AMD EPYC)."]}}